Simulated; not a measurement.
{"formula": "MgCo6P4", "space_group": "P-6m2", "property": "Raman spectrum", "method": {"name": "harmonic modes at Γ, from force constants by displacements in r²SCAN", "program": "The DFT code, with our own scripts for the modes and their symmetries", "known_error": "In our tests on 8 metals, half of 23 measured Raman lines were met within 2.1%, but three were 13 to 15% off."}, "notes": ["Only a few kinds of bond are examined in naming a mode's motion, so it may also stretch others.", "The lines' areas aren't calculated.", "Scattering by magnons is left out.", "The k-points can move a metal's low modes far: in our tests a denser mesh raised one by half in one metal, and made a large imaginary one real in another."], "caution": "Some of these results are doubtful; see the notes after them.", "values": {"lines_allowed_by_symmetry": 13, "strongest_line_cm-1": null, "strongest_line_percent_of_area": null, "strongest_line_efficiency_1e-9_per_cm_per_sr": null, "total_efficiency_1e-9_per_cm_per_sr": null, "lines": [{"frequency_cm-1": 166, "symmetry": "E″", "kinetic_energy_and_motion": "Co 95%"}, {"frequency_cm-1": 193, "symmetry": "E′", "kinetic_energy_and_motion": "Mg 40%, P 32%, Co 28%"}, {"frequency_cm-1": 199, "symmetry": "E′", "kinetic_energy_and_motion": "Co 77%, Mg 22%"}, {"frequency_cm-1": 223, "symmetry": "E″", "kinetic_energy_and_motion": "Co 93%"}, {"frequency_cm-1": 250, "symmetry": "E′", "kinetic_energy_and_motion": "Co 97%"}, {"frequency_cm-1": 275, "symmetry": "E′", "kinetic_energy_and_motion": "Co 64%, Mg 19%, P 16%"}, {"frequency_cm-1": 293, "symmetry": "A1′", "kinetic_energy_and_motion": "Co 100%"}, {"frequency_cm-1": 307, "symmetry": "A1′", "kinetic_energy_and_motion": "Co 100%"}, {"frequency_cm-1": 322, "symmetry": "E″", "kinetic_energy_and_motion": "P 88%; stretches Co–P"}, {"frequency_cm-1": 348, "symmetry": "E′", "kinetic_energy_and_motion": "P 50%, Co 38%"}, {"frequency_cm-1": 373, "symmetry": "E′", "kinetic_energy_and_motion": "P 79%, Co 20%; stretches Co–P"}, {"frequency_cm-1": 384, "symmetry": "A1′", "kinetic_energy_and_motion": "P 99%"}, {"frequency_cm-1": 455, "symmetry": "E′", "kinetic_energy_and_motion": "P 94%; stretches Co–P"}], "optical_modes_by_where_symmetry_allows_them": {"Raman": "3A1′ + 3E″", "infrared": "4A2″", "Raman and infrared": "7E′", "neither Raman nor infrared": "3A2′"}}, "structure": {"cell": {"a": 6.501, "c": 3.355}, "sites": [["Mg", "1a", 0, 0, 0], ["Co", "3j", 0.5353, 0.4647, 0], ["Co", "3k", 0.1995, 0.8005, 0.5], ["P", "1c", "1/3", "2/3", 0], ["P", "3k", 0.8148, 0.1852, 0.5]], "relaxed_in": "r²SCAN", "starting_structure": "a measured one from the Crystallography Open Database"}, "ground_state": {"method": "r²SCAN", "program": "dft", "energy_above_hull_meV_per_atom": 0, "magnetic_order": "ferromagnetic", "kind_of_order_is_decided_in_this_method": false}, "notes_on_the_results": {"notes": ["In r²SCAN the crystal has no gap, so any laser would be in resonance.", "A separate calculation of its harmonic spectrum, by frozen waves, found no imaginary mode at its own wavevectors.", "The remaining notes are on the crystal's structure and ground state.", "The magnetic order is undecided, since the lowest states are too close to rank with confidence. DFT often gives a metal weak moments that the real one lacks, so this one's may not be real."]}, "run_times": {"this_property": ["r²SCAN finite-difference Γ-point phonons with their ground state (11 atoms, 960 k-points, spin-polarised): 16 min on 16 vCPUs (AMD EPYC)."]}}